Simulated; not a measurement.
{"formula": "TiVInC", "space_group": "P6_3mc", "property": "relaxed structure and formation energy", "method": {"name": "r²SCAN", "program": "dft", "known_error": "On magnetic metals in our tests, it missed measured formation enthalpies by 0.08 eV per atom and volumes by 2% on average. Its competing phases and elements may have used any of our builds. Put on one zero, their energies agreed within 0.13 meV per atom in nine of ten, but about one magnetic run in fifty ended in another state."}, "notes": ["A learned potential took the relaxation's first steps, and DFT finished it. No distortion of lower symmetry was looked for, except any that an order of spins or orbitals brings, so the crystal may be unstable against one.", "The hull is built from a list of measured and predicted phases of these elements, in the same method. Most of those were relaxed by a learned potential and then loosely by DFT, which in a few left the potential's cell as it was.", "In our tests the cohesive energies of 22 transition metals missed by 0.4 eV per atom on average, and a compound carries its elements' errors in proportion.", "The states at the Fermi level are averaged over about 0.1 eV.", "The formation energy is relative to ω-Ti (lower in r²SCAN than its usual form), bcc V, tetragonal In and graphite.", "Our list of phases has no other structure of this formula, so none was compared."], "caution": "Some of these results are doubtful; see the notes after them.", "structure": {"cell": {"a": 3.076, "c": 13.797}, "sites": [["Ti", "2b", "1/3", "2/3", 0], ["V", "2b", "1/3", "2/3", 0.3443], ["In", "2b", "1/3", "2/3", 0.6762], ["C", "2a", 0, 0, 0.4182]], "relaxed_in": "r²SCAN", "before_relaxation": {"source": "a calculated one from the Open Quantum Materials Database", "space_group": "P6_3mc", "cell": {"a": 3.089, "c": 13.83}, "sites": [["Ti", "2b", "1/3", "2/3", 0], ["V", "2b", "1/3", "2/3", 0.3453], ["In", "2b", "1/3", "2/3", 0.6764], ["C", "2a", 0, 0, 0.4183]]}}, "values": {"formation_energy_eV_per_atom": -0.612, "energy_above_hull_meV_per_atom": 4, "cohesive_energy_eV_per_atom": 5.45, "band_gap_eV": 0.0, "states_at_fermi_level_per_eV_per_atom": 0.49, "unenhanced_sommerfeld_coefficient_mJ_per_K2_per_mol_of_atoms": 1.15, "density_g_per_cm3": 6.63, "volume_Å3_per_atom": 14.14, "magnetic_order": "antiferromagnetic", "kind_of_order_is_decided_in_this_method": false, "net_moment_μB_per_formula_unit": 0.0, "dimensions_of_bonding": 3, "is_polar": true, "nearest_neighbours_Å": {"V–C": 2.05, "Ti–C": 2.1, "V–In": 2.92}, "neighbours": {"Ti": "3 C at 2.10 Å, 3 V at 2.79 Å, 3 In at 3.01 Å and 6 Ti at 3.08 Å", "V": "3 C at 2.05 Å, 3 Ti at 2.79 Å, 3 In at 2.92 Å and 6 V at 3.08 Å", "In": "3 V at 2.92 Å, 3 Ti at 3.01 Å and 6 In at 3.08 Å [anticuboctahedron]", "C": "3 V at 2.05 Å and 3 Ti at 2.10 Å [CV₃Ti₃ octahedron, angles 84 to 97°]"}, "lowest_mixture_of_other_formulas": [{"formula": "Ti2InC", "space_group": "P6_3/mmc", "share_of_atoms": 0.5, "formation_energy_eV_per_atom": -0.794, "structure_is_from": "the Materials Project"}, {"formula": "V2InC", "space_group": "P6_3/mmc", "share_of_atoms": 0.5, "formation_energy_eV_per_atom": -0.438, "structure_is_from": "the Materials Project"}], "energy_above_that_mixture_meV_per_atom": 4}, "notes_on_the_results": {"notes": ["Through its 3 C, Ti shares edges with 3 V, and corners with 6 Ti (Ti–C–Ti 94°) and 3 V. Through its 3 C, V shares edges with 3 Ti, and corners with 3 Ti and 6 V (V–C–V 97°). That count leaves out In.", "The magnetic order is undecided, since the lowest states are too close to rank with confidence. DFT often gives a metal weak moments that the real one lacks, so this one's may not be real."]}, "run_times": {"relaxation_and_ground_state": ["The learned potential PET-OMat, first guess at the structure, which DFT may not use (8 atoms): 11 s on 4 vCPUs (AMD EPYC).", "r²SCAN single point, 6 runs (8 atoms): from 15 s (432 k-points, light settings) to 59 s (1,024 k-points, spin-polarised) on 4 vCPUs (Intel Xeon), summing to 3.0 min.", "r²SCAN single point, 4 runs (spin-polarised): from 9 s (16 atoms, 288 k-points, light settings) to 2.0 min (32 atoms, 256 k-points) on 16 vCPUs, summing to 4.2 min.", "r²SCAN relaxation, 2 runs (spin-polarised): 18 s (8 atoms, 432 k-points, 6 steps) and 4.2 min (32 atoms, 256 k-points, 5 steps) on 16 vCPUs (Intel Xeon).", "r²SCAN single point, 4 runs (spin-polarised, light settings): from 67 s (16 atoms, 288 k-points) to 7.3 min (32 atoms, 108 k-points) on 16 vCPUs (Intel Xeon), summing to 11 min.", "r²SCAN single point with band energies (8 atoms, 1,024 k-points, bands at 244 k-points, spin-polarised): 38 s on 16 vCPUs (Intel Xeon).", "Together these used 5.6 vCPU-hours."]}}